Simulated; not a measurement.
{"formula": "Sc5TaC4", "space_group": "C2/m", "property": "Bader charges", "method": {"name": "r²SCAN, with Bader's analysis of the density", "program": "our DFT code", "known_error": "In our tests on over 100 crystals, our DFT code's and VASP's mean charges of an element differed by 0.01 e in the median, and by about 0.3 e at most, in perchlorates, where our DFT code's match a calculation with all the electrons."}, "notes": ["Sites are numbered by element in the order of the structure's list, and are given only where an element's atoms differ by 0.05 e or more.", "A Bader charge is not an oxidation state: in a salt it's usually smaller, and in an alloy it also counts how the atoms share the space.", "Our own script averages the atoms' charges, and gives any maximum of the density on a bond between two like atoms of a non-metal or metalloid to those atoms.", "Electrons between the atoms, as in an electride, count as an atom's unless the density has a maximum there.", "The values leave out spin–orbit coupling."], "caution": "Some of these results are doubtful; see the notes after them.", "structure": {"cell": {"a": 14.25, "b": 3.26, "c": 6.569, "beta": 103.22}, "sites": [["Sc", "2a", 0, 0, 0], ["Sc", "4i", 0.3334, 0, 0.6486], ["Sc", "4i", 0.3396, 0, 0.1857], ["Ta", "2c", 0, 0, 0.5], ["C", "4i", 0.1629, 0, 0.5848], ["C", "4i", 0.4994, 0, 0.7421]], "relaxed_in": "r²SCAN", "starting_structure": "a calculated one from the Alexandria database"}, "values": {"mean_charges_e": {"Sc": null, "Ta": 2.03, "C": -2.13}, "charges_of_unlike_sites_e": {"C1": -2.17, "C2": -2.09}, "mean_basin_volumes_Å3": {"Sc": 12.2, "Ta": 11.6, "C": 16.2}, "electrons_outside_the_atoms_per_formula_unit": null}, "ground_state": {"method": "r²SCAN", "program": "our DFT code", "energy_above_hull_meV_per_atom": 0, "magnetic_order": "none"}, "notes_on_the_results": {"notes": ["The density has maxima away from the nuclei, whose 1.05 electrons per formula unit belong to no atom.", "Some are so faint that a small change of the density could remove them. Sc has +1.51 e with them and about +1.30 without, so its charge is not settled.", "The basins leave out 7% of the cell, where the density is under 0.001 electrons per bohr³ or belongs to no atom."]}, "run_times": {"this_property": ["Our DFT code, r²SCAN single point with Bader charges (10 atoms, 648 k-points): 17 s on 16 vCPUs (AMD EPYC)."]}}